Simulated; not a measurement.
{"formula": "ZrWO4", "space_group": "I4_1/amd", "property": "phonon spectrum", "method": {"name": "harmonic phonons by finite displacements in r²SCAN+U", "program": "The DFT code for the forces and phonopy 4.13 for the interpolation, with our own scripts for the force constants and sums", "known_error": "In our tests of r²SCAN on magnetic insulators, mostly with a U, the highest optical frequency at Γ, without any longitudinal shift, was typically 1% from the measured one and at worst 35% (17 crystals), and the entropy, which lacks the spins' part, up to 22% too low (4)."}, "notes": ["The force constants are from frozen waves at 10 distinct wavevectors, on a superlattice that is at least 14 Å across.", "The LO–TO splitting is from Born charges and ε∞ found by perturbation theory with PBEsol+U, on the crystal as relaxed in PBEsol+U, with a U of 6.2 eV on W, so the longitudinal modes and the highest frequency are less sure than the rest.", "The sums over the modes are given whether or not the crystal survives to each temperature, and leave out anharmonicity, thermal expansion and the spins' part.", "An instability between the calculated wavevectors could be missed, as could a weak one to a uniform strain.", "The Debye temperature is that of a Debye spectrum with the same mean frequency, and can lie far from the usual one, which rests on the sound waves.", "The dispersion's lines are in the reciprocal axes of the conventional cell, and run from Γ up to the wave that doubles the primitive cell. At ζ = 0 the longitudinal modes have their shift for that direction.", "Wavevectors q are in the reciprocal axes of the conventional cell.", "The values leave out spin–orbit coupling.", "The remaining notes are on the crystal's structure and ground state.", "The gap in r²SCAN+U may be too narrow, but a U on Mo or W can also open a gap in a crystal that is really a metal.", "The magnetic orders were compared without spin–orbit coupling, which is strong on W, and can change which is lowest.", "r²SCAN+U can choose the wrong magnetic order, or give one to a crystal that really has none."], "caution": "The crystal's structure or ground state is in some doubt; see the notes after the results.", "values": {"has_imaginary_modes": false, "highest_frequency_cm-1": 694, "optical_frequencies_at_gamma_cm-1": [88, 145, 145, 146, 147, 184, 187, 235, 235, 238, 238, 313, 326, 326, 328, 328, 350, 355, 355, 469, 469, 480, 480, 565, 565, 580, 590, 595, 595, 606, 668, 684, 688], "frequencies_at_zone_boundary_cm-1": {"q = (0, 0, 1)": [105, 105, 108, 108, 113, 113, 140, 140, 144, 144, 239, 239, 308, 308, 310, 310, 332, 332, 363, 363, 369, 369, 451, 451, 549, 549, 570, 570, 579, 579, 595, 595, 662, 662, 694, 694], "q = (1/2, 0, 1/2)": [112, 119, 122, 130, 137, 144, 188, 193, 206, 220, 262, 266, 281, 297, 317, 318, 342, 356, 386, 390, 457, 457, 473, 479, 497, 499, 551, 553, 580, 585, 593, 596, 642, 655, 655, 670], "q = (1/2, 1/2, 0)": [124, 124, 133, 133, 134, 134, 159, 159, 239, 239, 252, 252, 310, 310, 425, 425, 435, 435, 441, 441, 472, 472, 500, 500, 502, 502, 530, 530, 531, 531, 582, 582, 595, 595, 638, 638]}, "dispersion_cm-1": {"(ζ, 0, 0)": {"ζ = 0": [0, 0, 0, 88, 145, 145, 146, 147, 184, 187, 235, 238, 238, 241, 313, 326, 327, 328, 350, 354, 355, 469, 469, 479, 479, 565, 565, 580, 590, 595, 595, 606, 625, 668, 684, 688], "ζ = 1/2": [102, 107, 128, 133, 147, 157, 157, 185, 203, 236, 241, 244, 277, 307, 318, 319, 324, 337, 430, 433, 457, 459, 462, 480, 493, 498, 515, 574, 575, 586, 591, 597, 634, 648, 666, 674], "ζ = 1": [105, 105, 108, 108, 113, 113, 140, 140, 144, 144, 239, 239, 308, 308, 310, 310, 332, 332, 363, 363, 369, 369, 451, 451, 549, 549, 570, 570, 579, 579, 595, 595, 662, 662, 694, 694]}, "(ζ, ζ, 0)": {"ζ = 0": [0, 0, 0, 88, 145, 145, 146, 147, 184, 187, 235, 238, 238, 241, 313, 326, 327, 328, 350, 354, 355, 469, 469, 479, 479, 565, 565, 580, 590, 595, 595, 606, 625, 668, 684, 688], "ζ = 1/4": [81, 97, 133, 136, 143, 147, 179, 181, 206, 212, 224, 229, 286, 317, 352, 358, 364, 366, 376, 378, 408, 449, 459, 503, 509, 538, 555, 563, 578, 581, 581, 589, 633, 642, 657, 671], "ζ = 1/2": [124, 124, 133, 133, 134, 134, 159, 159, 239, 239, 252, 252, 310, 310, 425, 425, 435, 435, 441, 441, 472, 472, 500, 500, 502, 502, 530, 530, 531, 531, 582, 582, 595, 595, 638, 638]}, "(0, 0, ζ)": {"ζ = 0": [0, 0, 0, 88, 145, 145, 147, 155, 184, 187, 235, 235, 238, 238, 313, 326, 326, 328, 350, 355, 355, 469, 469, 479, 479, 565, 565, 580, 590, 595, 595, 606, 623, 668, 684, 688], "ζ = 1/2": [57, 57, 120, 136, 136, 146, 148, 151, 162, 173, 173, 275, 289, 289, 295, 322, 322, 338, 338, 346, 359, 407, 407, 529, 529, 549, 572, 572, 579, 587, 595, 595, 645, 678, 683, 690], "ζ = 1": [105, 105, 108, 108, 113, 113, 140, 140, 144, 144, 239, 239, 308, 308, 310, 310, 332, 332, 363, 363, 369, 369, 451, 451, 549, 549, 570, 570, 579, 579, 595, 595, 662, 662, 694, 694]}}, "density_of_states": {"bin_width_cm-1": 40, "percent_of_modes": [0, 1, 4, 14, 5, 5, 5, 4, 9, 7, 6, 5, 4, 7, 13, 4, 6, 1]}, "mean_frequency_cm-1": 381, "mean_frequency_by_element_cm-1": {"Zr": 207, "W": 170, "O": 477}, "debye_temperature_of_the_mean_frequency_K": 730, "widest_gap_cm-1": 0, "zero_point_energy_meV_per_atom": 70.8, "vibrational_free_energy_meV_per_atom": {"50 K": 71, "100 K": 70, "200 K": 62, "298 K": 48, "600 K": -30, "1000 K": -190}, "vibrational_entropy_J_per_K_mol_atoms": {"50 K": 0.7, "100 K": 3.5, "200 K": 10.6, "298 K": 17.1, "600 K": 31.9, "1000 K": 44.0}, "isochoric_heat_capacity_J_per_K_mol_atoms": {"50 K": 2.1, "100 K": 6.5, "200 K": 14.1, "298 K": 18.5, "600 K": 23.0, "1000 K": 24.2}, "isochoric_specific_heat_at_298_K_J_per_g_K": 0.328, "mean_on_site_force_constant_N_per_m": {"Zr": 273, "W": 385, "O": 231}, "rms_displacement_along_one_axis_at_298_K_Å": {"Zr": 0.056, "W": 0.047, "O": 0.064}, "rms_displacement_along_one_axis_at_0_K_Å": {"Zr": 0.032, "W": 0.025, "O": 0.05}, "rms_displacement_by_axis_at_298_K_Å": {"Zr": {"c": 0.056, "perpendicular to c": 0.056}, "W": {"c": 0.048, "perpendicular to c": 0.047}, "O": {"c": 0.064, "perpendicular to c": 0.063}}}, "structure": {"origin_choice": 2, "cell": {"a": 5.026, "c": 10.055}, "sites": [["Zr", "4a", 0, 0.75, 0.125], ["W", "4b", 0, 0.25, 0.375], ["O", "16f", 0.2561, 0, 0]], "relaxed_in": "r²SCAN+U (U = 3 eV on W)", "starting_structure": "a calculated one from the Alexandria database"}, "ground_state": {"method": "r²SCAN+U", "program": "dft", "energy_above_hull_meV_per_atom": 42, "magnetic_order": "ferromagnetic"}, "notes_on_the_results": {"notes": ["The optical frequencies at Γ are without the shift of the longitudinal modes, which takes none above the highest.", "The zone's boundary is listed only where a wave doubles the cell. The softest mode there has 52% of its kinetic energy on W, 38% on Zr and 10% on O, and moves the atoms mostly perpendicular to c. Zr moves furthest.", "The spectrum has no gap wider than 6 cm⁻¹.", "The forces are those of its calculated ferromagnetic order at 0 K.", "The remaining notes are on the crystal's structure and ground state.", "A U works against bonds between atoms of Mo or W, and favours moments in their place. In this crystal, atoms of Mo or W have moments, and their polyhedra share edges or faces. Not all such neighbours really bond. But if these do, their moments, their couplings and the gap may be false, and a form with shorter bonds may be more stable. An oxide may also seem much more stable than it is: of 36 with such moments, the U lowered the energy above the hull in 28, and by over 100 meV per atom in 11."]}, "run_times": {"this_property": ["r²SCAN+U single point (12 atoms, 128 k-points, spin-polarised): 16 s on 4 vCPUs (AMD EPYC).", "r²SCAN+U single point, 11 runs (spin-polarised): from 11 s (12 atoms, 128 k-points) to 39 s (24 atoms, 64 k-points) on 16 vCPUs (AMD EPYC), summing to 3.7 min.", "r²SCAN+U single point, 47 runs (spin-polarised): from 17 s (24 atoms, 64 k-points) to 3.1 min (48 atoms, 32 k-points) on 16 vCPUs, summing to 44 min.", "PBEsol+U single point, 5 runs (12 atoms, spin-polarised): from 5 s (36 k-points, light settings) to 8 s (288 k-points) on 4 vCPUs, summing to 35 s.", "PBEsol+U search for the lowest filling of the orbitals, 2 runs (12 atoms, 16 k-points, spin-polarised, light settings): 3 to 10 s each on 4 vCPUs (Intel Xeon).", "PBEsol+U relaxation (12 atoms, 75 k-points, spin-polarised, 5 steps): 6 s on 4 vCPUs (Intel Xeon 6975P-C).", "PBEsol+U single point with band energies, 3 runs (12 atoms, 288 k-points, spin-polarised): from 12 s (bands at 53 k-points) to 14 s (bands at 54 k-points) on 4 vCPUs (Intel Xeon), summing to 40 s.", "PBEsol+U DFPT permittivity and Born charges with their ground state (12 atoms, 75 k-points, 144-point k-mesh for the field's response in a reduced basis, 768-point k-mesh for the sum of the electric susceptibility, spin-polarised): 9.1 min on 4 vCPUs (Intel Xeon Platinum 8488C).", "phonopy, phonon spectrum and thermal properties from given force constants (12 atoms): 4 s on 4 vCPUs (AMD EPYC).", "phonopy, phonon density of states from given force constants (12 atoms): 3 s on 4 vCPUs (AMD EPYC).", "phonopy, phonon dispersion from given force constants (12 atoms): 1 s on 4 vCPUs (AMD EPYC).", "Together these used 13 vCPU-hours."]}}